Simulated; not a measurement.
{"formula": "NiCo3O8", "space_group": "R-3m", "property": "magnetic ground state among collinear orders", "method": {"name": "r²SCAN+U+rVV10 (U = 2.4 eV on Ni and 2.3 eV on Co)", "program": "dft", "known_error": "On oxides and halides with a U in our tests, it told rightly whether a magnet has a net moment or is an antiferromagnet in 158 of 184, missed measured ordered moments by 0.3 μB on average, and gave an order to 10 of 11 that really have none. Its competing phases and elements may have used one too. Put on one zero, their energies agreed within 0.13 meV per atom in nine of ten, but about one magnetic run in fifty ended in another state."}, "notes": ["The moments are spins alone, and a site's is that within a sphere whose radius is about 0.4 of its atom's shortest bond.", "A label such as O2 counts that element's sites, in the structure's order.", "In our tests on oxides, the gap in r²SCAN with a U missed measured ones by 0.5 eV on average, and was about as often too wide as too narrow."], "caution": "Some of these results are doubtful; see the notes after them.", "structure": {"cell": {"a": 5.595, "c": 13.104}, "sites": [["Ni", "3a", 0, 0, 0], ["Co", "9e", 0.5, 0, 0], ["O", "6c", 0, 0, 0.2627], ["O", "18h", 0.1657, 0.8343, 0.0712]], "relaxed_in": "r²SCAN+U+rVV10 (U = 2.4 eV on Ni and 2.3 eV on Co)", "starting_structure": "a calculated one from the Materials Project"}, "values": {"magnetic_order": "antiferromagnetic", "kind_of_order_is_decided_in_this_method": true, "net_moment_μB_per_formula_unit": 0.0, "site_moments_μB": {"Co": [1.04, -1.04, 1.01, -1.01], "O2": [0.05, -0.05, 0.01, -0.01]}, "list_of_orders": [{"order": "the ground state's order (spins opposed in 2/3 of the Co–Co pairs at 2.80 Å, 1/3 at 4.66 Å and 2/3 at 4.84 Å)", "energy_meV_per_magnetic_atom": -11.7}, {"order": "spins opposed in 2/3 of the Co–Co pairs at 2.80 Å, 2/3 at 4.66 Å and 2/3 at 4.84 Å", "energy_meV_per_magnetic_atom": -11.0}, {"order": "spins opposed in 2/3 of the Co–Co pairs at 2.80 Å, 1/3 at 4.66 Å and 1/3 at 4.84 Å", "energy_meV_per_magnetic_atom": -10.0}, {"order": "spins opposed in 2/3 of the Co–Co pairs at 2.80 Å, 2/3 at 4.66 Å and 1/3 at 4.84 Å", "energy_meV_per_magnetic_atom": -9.9}, {"order": "parallel spins", "energy_meV_per_magnetic_atom": 0}]}, "ground_state": {"method": "r²SCAN+U+rVV10", "program": "dft", "energy_above_hull_meV_per_atom": 189}, "notes_on_the_results": {"notes": ["By their coarse meshes of k-points, the list's energies can be several meV off.", "Spins are opposed in 2/3 of the Co–Co pairs at 2.80 Å.", "This is the lowest state found from 19 collinear starts. The list's distances and energies, per Co, are from rougher runs with fewer k-points, on the structure relaxed from parallel spins. With the two compared states relaxed and with the full k-points, this state lies 12.7 meV per Co below parallel spins. The list leaves out further states, from −5.3 up.", "In its magnetic order, a distortion strains the crystal by up to 0.4%, which is averaged out in the structure that is given.", "The electrons with a U may settle in several states, and this is the lowest that a search found in this cell. A run that starts from free atoms' orbitals, with high parallel spins, ends instead in another insulating state. That lies 59 meV per atom above the lowest state that a search of the orbitals finds, with both on a starting guess that a learned potential had relaxed and DFT hadn't."]}}